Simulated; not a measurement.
{"formula": "NaPO3NH3", "space_group": "P6_3", "property": "point defect", "of": {"defect": "C on O's site"}, "method": {"name": "r²SCAN supercell at one k-point, searched from several starting structures in PBEsol, relaxed in VASP, given its energies by single points in our DFT code, corrected for its size, and set against HSE06's band edges", "program": "VASP 6.6.1 for the supercells' structures, with our DFT code for their energies, our DFT code for the band edges and the permittivity, and pydefect 0.10.1 for the correction", "known_error": "Twenty-four acceptors' levels were 0.26 eV from measured ones on average, and mostly too deep; formation energies were 0.5 eV off for Schottky and Frenkel pairs, nearly all in halides, and a like calculation of neutral oxygen vacancies was 0.8 eV off. All those tests but the oxygen vacancies' had VASP's energies for the supercells, and not our DFT code's. The cells weren't relaxed again in our DFT code, which would usually change the energies only slightly. A capture's relaxation and emission peak are more sensitive to that."}, "notes": ["Charges from +4 to −2 were calculated, in a supercell of 108 atoms whose images lie 9.9 Å apart. There, at one mean-value k-point, away from Γ, VASP relaxed 23 defect structures with PBEsol, and then, with r²SCAN, the best at each charge that the defect held. A relaxation stops, often at its first step in the second functional, once it is predicted to gain under 4 meV more in the first or 8 meV in the second, and that gain is counted. One that runs out of steps may have up to 50 meV left. The size correction (after Kumagai and Oba) uses a static permittivity of 4.4 to 5.6 by axis.", "The remaining notes are on the crystal's structure and ground state.", "The gap in r²SCAN is typically 20 to 30% too narrow, by our tests."], "caution": "Some of these results are doubtful; see the notes after them.", "values": {"host_band_gap_eV": 7.06, "stable_charges": null, "transition_levels": [{"charges": "+4/+2", "above_valence_band_eV": null, "below_conduction_band_eV": null}, {"charges": "+2/+1", "above_valence_band_eV": null, "below_conduction_band_eV": null}, {"charges": "+1/0", "above_valence_band_eV": 2.33, "below_conduction_band_eV": 4.73}, {"charges": "0/-1", "above_valence_band_eV": 5.34, "below_conduction_band_eV": 1.72}, {"charges": "-1/-2", "above_valence_band_eV": 5.55, "below_conduction_band_eV": 1.51}], "formation_energy_with_fermi_level_at_valence_band_top_eV": {"+4": null, "+2": null, "+1": null, "0": 3.17, "-1": 8.51, "-2": 14.06}, "formation_energy_with_fermi_level_in_mid_gap_eV": 3.17, "growth_for_these_energies": {"chemical_potentials_from_elements_at_0_K_eV": {"C": -0.29, "O": -3.32}, "in_equilibrium_with": ["N₂ gas at 1000 K and 1 bar", "solid Na₅P₃O₁₀ from the Materials Project", "solid NaPO₃ from the Materials Project", "solid CH₄ from the Materials Project", "solid P₁₅H (structure by analogy)"]}, "unpaired_electrons": {"+4": 0, "+2": 0, "+1": null, "0": 0, "-1": 1, "-2": 0}}, "structure": {"cell": {"a": 5.743, "c": 5.995}, "sites": [["Na", "2a", 0, 0, 0], ["P", "2b", "1/3", "2/3", 0.1901], ["O", "6c", 0.1495, 0.3739, 0.2485], ["N", "2b", "1/3", "2/3", 0.8923], ["H", "6c", 0.1549, 0.6473, 0.8314]], "relaxed_in": "r²SCAN", "starting_structure": "a calculated one from the Materials Project"}, "ground_state": {"method": "r²SCAN", "program": "our DFT code", "energy_above_hull_meV_per_atom": 0, "magnetic_order": "none"}, "notes_on_the_results": {"notes": ["Aligned by the mean electrostatic potential, HSE06's valence-band top lies 0.81 eV below r²SCAN's, and its conduction-band bottom 0.35 eV above r²SCAN's, whose gap is 5.90 eV with the supercell's settings. Unless it is said below, a deep level stays put while those edges move, so its depth changes by that edge's shift.", "The formation energies and levels are from single points in our DFT code with r²SCAN, at the same k-point, on the structures that VASP relaxed: the perfect cell's and the defect's at charges of +4, +3, +2, +1, 0, −1 and −2. The elements' energies are our DFT code's too, as the chemical potentials are. The structures, the spins, the orbitals that decide which states count and the relaxation that follows a capture are VASP's. So are r²SCAN's own gap and band edges above.", "At a charge of −2, it has 1 H at 1.09 Å and 1 P at 1.60 Å, where O had 1 P at 1.51 Å and 1 H at 1.76 Å, and lies 0.3 Å off the site. At a charge of −1, with one unpaired electron and 73% of the atoms' spin on one C, it has 1 H at 1.09 Å and 1 P at 1.69 Å, where O had 1 P at 1.51 Å and 1 H at 1.76 Å, and one H atom has moved 1.7 Å off its site. At a charge of 0, it has 1 H at 1.09 Å and 1 P at 1.71 Å, where O had 1 P at 1.51 Å and 1 H at 1.76 Å, and lies 0.7 Å off the site, and one H atom has moved 1.9 Å off its site. At a charge of +1, with one unpaired electron and 74% of the atoms' spin on one C, it has 1 H at 1.09 Å and 1 P at 1.78 Å, where O had 1 P at 1.51 Å and 1 H at 1.76 Å, and lies 0.9 Å off the site, and one H atom has moved 1.7 Å off its site. At a charge of +4, it has 1 O at 1.14 Å, where O had 1 P at 1.51 Å and 1 H at 1.76 Å (of which 1 P is now 3.66 Å away and 1 H is now 2.28 Å away), and lies 1.1 Å off the site, and one P atom has moved 2.6 Å away from the defect's site.", "At a charge of +2 it or the atoms near it can rearrange, but the best such structure that was found didn't come out stable: it has 1 O at 1.14 Å, where O had 1 P at 1.51 Å and 1 H at 1.76 Å (of which 1 P is now 2.86 Å away and 1 H is now 2.43 Å away), and lies 1.5 Å off the site, and one P atom has moved 1.8 Å off its site.", "By these energies the crystal can't form from H₂, N₂ and O₂ at 1000 K and 1 bar (−0.71 eV for H, −1.03 eV for N and −1.10 eV for O), so the growth that needs the least of those gases is taken, whether or not it is the best.", "Where this defect's charge is +4, +3 or +2, an atom has left its site, or a carrier lies some way off, so the defect has no clear centre. The size correction's point charge is then put at whichever of several places, among the defect's parts, makes the correction largest. One point charge describes so extended a defect only roughly, so those energies and their levels are less sure.", "The closed shell at a charge of +2 came out unstable beside a stable open one, from whose structure it wasn't started. So a lower form or spin of it may have been missed, and its energy and levels aren't settled.", "With the Fermi level near enough to the valence-band top, or less than 0.03 eV below the conduction-band bottom, its energy may be below zero, and if so it would form until it had pushed the Fermi level back.", "The size correction reaches 5.1 eV, so the energy at a charge of +4 is less sure. The charge −1 is stable by only 0.11 eV, which is within this method's error, so it may not be stable at all. No charge more positive than +4 was calculated, though it may reach one, so a level may be missing, and the formation energy too high. Only the nearest neighbours are listed, so longer bonds may be left out. HSE06 often makes so wide a gap too narrow, by a few tenths of an eV or, in the widest, by over 2 eV, so levels may lie further from one edge or both than is given, and one just inside the true gap may be missed. The edges' error also passes into the formation energies of charged states, and of those with a shallow or localised carrier.", "At one or more charges, the potentials at the distant atoms, on which the correction for the supercell's size is aligned, disagree among themselves. So that correction is unusually uncertain there, and the values that it's likeliest to spoil aren't given.", "With two or more holes, this defect may have a lower structure than the search found, since the atoms around it can then bond or move in more ways than were tried. So the values that this is likeliest to change aren't given, and the others are for the structures that were found."]}, "run_times": {"this_property": ["Our DFT code, r²SCAN single point (18 atoms, 4×4×4 k-mesh): 7 s on 4 vCPUs (AMD EPYC).", "Our DFT code, HSE06 single point (18 atoms, 4×4×4 k-mesh): 22 s on 16 vCPUs (AMD EPYC).", "Our DFT code, r²SCAN single point with band energies (18 atoms, 5×5×5 k-mesh, bands at 4 k-points): 12 s on 4 vCPUs (AMD EPYC).", "Our DFT code, r²SCAN DFPT Γ-point phonons, permittivity and Born charges with their ground state (18 atoms, 4×4×4 k-mesh, further k-points of its own for the field's response): 21 s on 16 vCPUs (AMD EPYC).", "pydefect, finite-size charge corrections, 31 runs: 2 to 4 s each on 4 vCPUs, summing to 83 s.", "Our DFT code, r²SCAN single point, 8 runs (108 atoms, 1 k-point): from 18 s (charged cell) to 60 s (spin-polarised, charged cell) on 4 vCPUs (Intel Xeon), summing to 4.4 min.", "Its runs, timed or not, include those on the perfect crystal, and any on an element, but not those behind its hull of competing phases."]}}